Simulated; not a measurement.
{"formula": "YMn3Si2", "space_group": "C2/m", "property": "magnetic ground state among collinear orders", "method": {"name": "r²SCAN", "program": "dft", "known_error": "On metals of V to Ni other than oxides and halides in our tests, it told rightly whether a magnet has a net moment or is an antiferromagnet in 82 of 96, made strong magnets' net moments 14% too large on average, and gave moments to 13 of 22 that have no magnetic order. Its competing phases and elements may have used any of our builds. Put on one zero, their energies agreed within 0.13 meV per atom in nine of ten, but about one magnetic run in fifty ended in another state."}, "notes": ["The moments are spins alone, and a site's is that within a sphere whose radius is about 0.4 of its atom's shortest bond.", "A label such as Mn1 counts that element's sites, in the structure's order.", "Plain r²SCAN's moments in the antiferromagnetic metals that we tested were about right where the measured ones are large, but 1 to 2 μB too high where those are about 2 μB or less. Plain r²SCAN also gives moments, small or large, to many metals that have no magnetic order.", "r²SCAN's large moments on Mn made several metals' volumes over 5% too large in our tests."], "caution": "Some of these results are doubtful; see the notes after them.", "structure": {"cell": {"a": 14.846, "b": 3.933, "c": 7.442, "beta": 116.15}, "sites": [["Y", "4i", 0.1484, 0, 0.0647], ["Mn", "4i", 0.0439, 0, 0.3797], ["Mn", "4i", 0.3103, 0, 0.5396], ["Mn", "4i", 0.4109, 0, 0.3333], ["Si", "4i", 0.1942, 0, 0.6969], ["Si", "4i", 0.4777, 0, 0.8262]], "relaxed_in": "r²SCAN", "starting_structure": "a calculated one from the Alexandria database"}, "values": {"magnetic_order": "antiferromagnetic", "kind_of_order_is_decided_in_this_method": true, "net_moment_μB_per_formula_unit": 0.0, "site_moments_μB": {"Y": [0.05, -0.05], "Mn1": [3.09, -3.09], "Mn2": [3.13, -3.13], "Mn3": [3.21, -3.21], "Si1": [0.06, -0.06], "Si2": [0.04, -0.04]}, "list_of_orders": [{"order": "the ground state's order (spins opposed in all of the Mn2–Mn2 pairs at 2.55 Å, none of the Mn2–Mn3 pairs at 2.57 Å, all of the Mn1–Mn1 pairs at 2.64 Å and all at 5.21 Å)", "energy_meV_per_magnetic_atom": -142}, {"order": "spins opposed in all of the Mn2–Mn2 pairs at 2.55 Å, none of the Mn2–Mn3 pairs at 2.57 Å, all of the Mn1–Mn1 pairs at 2.64 Å and none at 5.21 Å", "energy_meV_per_magnetic_atom": -130}, {"order": "spins opposed in all of the Mn2–Mn2 pairs at 2.55 Å, all of the Mn2–Mn3 pairs at 2.57 Å, none of the Mn1–Mn1 pairs at 2.64 Å and all at 5.21 Å", "energy_meV_per_magnetic_atom": -108}, {"order": "parallel spins", "energy_meV_per_magnetic_atom": 0}]}, "ground_state": {"method": "r²SCAN", "program": "dft", "energy_above_hull_meV_per_atom": 44}, "notes_on_the_results": {"notes": ["By their coarse meshes of k-points, the list's energies can be several meV off.", "Spins are opposed in all of the Mn2–Mn2 pairs at 2.55 Å and in none of the Mn2–Mn3 pairs at 2.57 Å.", "This is the lowest state found from 58 collinear starts. The list's distances and energies, per Mn, are from rougher runs with fewer k-points, on one structure close to the final one. With the two compared states relaxed and with the full k-points, this state lies 127 meV per Mn below parallel spins. The list leaves out further states, from −98 up."]}}